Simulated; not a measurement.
{"formula": "BaTeSe", "space_group": "C2", "property": "relaxed structure and formation energy", "method": {"name": "r²SCAN+rVV10", "program": "dft"}, "notes": ["A learned potential took the relaxation's first steps, and DFT finished it. No distortion of lower symmetry was looked for, except any that an order of spins or orbitals brings, so the crystal may be unstable against one.", "The values with spin–orbit coupling rest on a further run, with no atom moved. All the others leave it out.", "The hull is built from a list of measured and predicted phases of these elements, in the same method. Most of those were relaxed by a learned potential and then loosely by DFT, which in a few left the potential's cell as it was.", "A label such as Ba1 counts that element's sites, in the structure's order.", "The formation energy is relative to bcc Ba, trigonal Te and trigonal Se.", "Our list of phases has no other structure of this formula, so none was compared.", "Without spin–orbit coupling, a narrow gap in r²SCAN+rVV10 of a compound of Sb, Te, Hg or Tl can be too wide as well as too narrow."], "values": {"formation_energy_eV_per_atom": -1.496, "energy_above_hull_meV_per_atom": 101, "cohesive_energy_eV_per_atom": 3.97, "band_gap_eV": 0.73, "gap_is_direct": false, "least_direct_gap_eV": 0.84, "density_g_per_cm3": 5.17, "volume_Å3_per_atom": 36.81, "magnetic_order": "none", "formation_energy_with_spin_orbit_eV_per_atom": -1.494, "band_gap_with_spin_orbit_eV": 0.65, "least_direct_gap_with_spin_orbit_eV": 0.76, "dimensions_of_bonding": 3, "is_polar": true, "nearest_neighbours_Å": {"Te–Se": 2.63, "Ba–Te": 3.38, "Ba–Se": 3.41}, "neighbours": {"Ba1": "4 Se (2 at 3.41 and 2 at 3.42 Å) and 4 Te (2 at 3.49 and 2 at 3.51 Å)", "Ba2": "4 Te (2 at 3.38 and 2 at 3.45 Å) and 4 Se (2 at 3.46 and 2 at 3.53 Å)", "Te": "1 Se at 2.63 Å and 4 Ba at 3.38 to 3.51 Å", "Se": "1 Te at 2.63 Å and 4 Ba at 3.41 to 3.53 Å"}, "lowest_mixture_of_other_formulas": [{"formula": "BaSe", "space_group": "Fm-3m", "share_of_atoms": 0.667, "formation_energy_eV_per_atom": -2.395, "structure_is_from": "the Materials Project"}, {"formula": "Te", "share_of_atoms": 0.333}], "energy_above_that_mixture_meV_per_atom": 101}, "structure": {"cell": {"a": 10.221, "b": 5.097, "c": 9.586, "beta": 117.81}, "sites": [["Ba", "2a", 0, 0, 0], ["Ba", "2b", 0, 0.2473, 0.5], ["Te", "4c", 0.1576, 0.4973, 0.279], ["Se", "4c", 0.1509, 0.7379, 0.7793]], "relaxed_in": "r²SCAN+rVV10", "before_relaxation": {"source": "a calculated one from the Alexandria database", "space_group": "C2", "cell": {"a": 10.176, "b": 5.208, "c": 9.793, "beta": 117.71}, "sites": [["Ba", "2a", 0, 0, 0], ["Ba", "2b", 0, 0.2536, 0.5], ["Te", "4c", 0.1553, 0.4999, 0.2771], ["Se", "4c", 0.1496, 0.7359, 0.7799]]}}, "notes_on_the_results": {"notes": ["Through its 4 Se, Ba1 shares corners with 12 Ba (Ba–Se–Ba 91 to 134°). Through its 4 Se, Ba2 shares edges with 2 Ba, and corners with 8 Ba (Ba–Se–Ba 91 to 134°). That count leaves out Te.", "No moments survive from a start with parallel spins.", "The band gap is indirect, from a point near k = (0.49, 0.44, −0.67) to the zone-boundary point k = (1, 0, 0). The least direct gap lies at the zone-boundary point k = (0.5, 0.5, −0.5). Here k is in the reciprocal axes of the conventional cell."], "on_the_method": {"known_error": "On compounds with a large volume per atom in our tests, it missed measured formation enthalpies by 0.06 eV per atom and volumes by 1.7% on average. Its competing phases and elements may have used any of our builds. Put on one zero, their energies agreed within 0.13 meV per atom in nine of ten, but about one magnetic run in fifty ended in another state."}}, "run_times": {"relaxation_and_ground_state": ["The learned potential PET-MAD, first guess at the structure, which DFT may not use (6 atoms): 14 s on 4 vCPUs (AMD EPYC).", "r²SCAN+rVV10 single point, 2 runs (6 atoms): 9 s (64 k-points) and 22 s (60 k-points, spin-polarised) on 4 vCPUs.", "r²SCAN+rVV10 relaxation, 2 runs (6 atoms): 9 s (98 k-points, 8 steps) and 17 s (192 k-points, 4 steps) on 16 vCPUs (AMD EPYC).", "r²SCAN+rVV10 single point with band energies (6 atoms, 108 k-points, bands at 183 k-points): 12 s on 16 vCPUs (AMD EPYC).", "r²SCAN+rVV10 single point with band energies, 2 runs (6 atoms, 108 k-points): 14 s (bands at 15 k-points) and 20 s (bands at 54 k-points) on 4 vCPUs.", "r²SCAN+rVV10+SOC single point with band energies (6 atoms, 64 k-points, bands at 11 k-points): 14 s on 16 vCPUs (AMD EPYC).", "Together these used 19 vCPU-minutes."]}}